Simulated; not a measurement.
{"formula": "BaCuAuGe2", "space_group": "I-4m2", "property": "relaxed structure and formation energy", "method": {"name": "r²SCAN", "program": "dft", "known_error": "On alloys and other crystals with few anions or none in our tests, it missed measured formation enthalpies by 0.05 eV per atom and volumes by 1.5% on average. Its competing phases and elements may have used any of our builds. Put on one zero, their energies agreed within 0.13 meV per atom in nine of ten, but about one magnetic run in fifty ended in another state."}, "notes": ["A learned potential took the relaxation's first steps, and DFT finished it. No distortion of lower symmetry was looked for, except any that an order of spins or orbitals brings, so the crystal may be unstable against one.", "The values with spin–orbit coupling rest on a further run, with no atom moved. All the others leave it out.", "The hull is built from a list of measured and predicted phases of these elements, in the same method. Most of those were relaxed by a learned potential and then loosely by DFT, which in a few left the potential's cell as it was.", "In our tests the cohesive energies of 22 transition metals missed by 0.4 eV per atom on average, and a compound carries its elements' errors in proportion.", "The states at the Fermi level are averaged over about 0.1 eV.", "The formation energy is relative to bcc Ba, fcc Cu, fcc Au and diamond Ge.", "Our list of phases has no other structure of this formula, so none was compared."], "values": {"formation_energy_eV_per_atom": -0.423, "energy_above_hull_meV_per_atom": 52, "cohesive_energy_eV_per_atom": 3.85, "band_gap_eV": 0.0, "states_at_fermi_level_per_eV_per_atom": 0.35, "unenhanced_sommerfeld_coefficient_mJ_per_K2_per_mol_of_atoms": 0.82, "density_g_per_cm3": 8.39, "volume_Å3_per_atom": 21.5, "magnetic_order": "none", "formation_energy_with_spin_orbit_eV_per_atom": -0.429, "band_gap_with_spin_orbit_eV": 0.0, "states_at_fermi_level_with_spin_orbit_per_eV_per_atom": 0.35, "dimensions_of_bonding": 3, "is_polar": false, "nearest_neighbours_Å": {"Au–Ge": 2.6, "Cu–Ge": 2.6, "Ba–Ge": 3.47}, "neighbours": {"Ba": "8 Ge at 3.47 Å, 4 Cu at 3.47 Å and 4 Au at 3.47 Å [2 more Ge at 3.92 Å]", "Cu": "4 Ge at 2.60 Å, 4 Au at 3.19 Å and 4 Ba at 3.47 Å", "Au": "4 Ge at 2.60 Å, 4 Cu at 3.19 Å and 4 Ba at 3.47 Å", "Ge": "2 Cu at 2.60 Å, 2 Au at 2.60 Å, 1 Ge at 2.68 Å and 4 Ba at 3.47 Å [1 more Ba at 3.92 Å]"}, "lowest_mixture_of_other_formulas": [{"formula": "Ba2AuGe3", "space_group": "Fmmm", "share_of_atoms": 0.349, "formation_energy_eV_per_atom": -0.731, "structure_is_from": "OQMD"}, {"formula": "BaCu9Ge4", "space_group": "I4/mcm", "share_of_atoms": 0.311, "formation_energy_eV_per_atom": -0.159, "structure_is_from": "the Materials Project"}, {"formula": "BaAu3Ge", "space_group": "P4/nmm", "share_of_atoms": 0.213, "formation_energy_eV_per_atom": -0.582, "structure_is_by_analogy": true}, {"formula": "Ba4Au3Ge20", "space_group": "Pm-3n", "share_of_atoms": 0.127, "formation_energy_eV_per_atom": -0.365, "structure_is_from": "the Materials Project"}], "energy_above_that_mixture_meV_per_atom": 52}, "structure": {"cell": {"a": 4.518, "c": 10.531}, "sites": [["Ba", "2a", 0, 0, 0], ["Cu", "2c", 0, 0.5, 0.25], ["Au", "2d", 0, 0.5, 0.75], ["Ge", "4e", 0, 0, 0.3726]], "relaxed_in": "r²SCAN", "before_relaxation": {"source": "a calculated one from the Alexandria database", "space_group": "I-4m2", "cell": {"a": 4.578, "c": 10.585}, "sites": [["Ba", "2a", 0, 0, 0], ["Cu", "2c", 0, 0.5, 0.25], ["Au", "2d", 0, 0.5, 0.75], ["Ge", "4e", 0, 0, 0.3733]]}}, "notes_on_the_results": {"notes": ["No lower state came from starting with parallel spins."]}, "run_times": {"relaxation_and_ground_state": ["The learned potential PET-MAD, first guess at the structure, which DFT may not use (5 atoms): 13 s on 4 vCPUs (AMD EPYC).", "r²SCAN single point, 5 runs (5 atoms): from 8 s (75 k-points, spin-polarised) to 17 s (864 k-points) on 4 vCPUs (AMD EPYC), summing to 61 s.", "r²SCAN relaxation (5 atoms, 400 k-points, 5 steps): 17 s on 4 vCPUs (AMD EPYC).", "r²SCAN single point with band energies (5 atoms, 400 k-points, bands at 199 k-points): 29 s on 4 vCPUs (AMD EPYC).", "r²SCAN single point with density of states (5 atoms, 243 k-points, 1,944-point k-mesh for the density of states): 19 s on 4 vCPUs (AMD EPYC).", "r²SCAN+SOC single point with density of states (5 atoms, 243 k-points, 1,944-point k-mesh for the density of states): 23 s on 16 vCPUs (AMD EPYC).", "Together these used 15 vCPU-minutes."]}}